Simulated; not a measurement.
{"formula": "BaIr3Zn2", "space_group": "P6/mmm", "property": "electric field gradients and quadrupole couplings", "method": {"name": "r²SCAN", "program": "dft", "known_error": "These runs use the DFT code's usual PAW data, as the ground state did."}, "notes": ["The gradients are for atoms at rest. Vzz is the tensor's principal value of largest size. A coupling is the size of eQVzz/h, for the isotope's tabulated quadrupole moment Q (Stone, IAEA, INDC(NDS)-0833, 2021).", "Spin–orbit coupling is left out, which can move the gradients at and beside Ir. In our tests it moved some heavy elements' by next to nothing, and Bi's in Bi₂Se₃ by over half.", "The gradients are those of the magnetic state, whose order, uneven filling of the orbitals or slight distortion can give a site a gradient or an asymmetry that the structure's symmetry forbids. Where it makes a site's atoms differ, the largest is given. An NQR line leaves out the hyperfine field of that order, which would split it."], "caution": "Some of these results are doubtful; see the notes after them.", "values": {"sites": {"Ba": {"Vzz_1e21_V_per_m2": 0.8, "asymmetry": 0.0, "isotope": "137Ba", "quadrupole_coupling_size_MHz": 4.59, "highest_NQR_line_MHz": 2.29}, "Ir": {"Vzz_1e21_V_per_m2": -24.0, "asymmetry": 0.24, "Vzz_axis": "at right angles to c", "isotope": "191Ir", "quadrupole_coupling_size_MHz": 474, "highest_NQR_line_MHz": 239}, "Zn": {"Vzz_1e21_V_per_m2": -9.57, "asymmetry": 0.0, "isotope": "67Zn", "quadrupole_coupling_size_MHz": 28.2, "highest_NQR_line_MHz": 8.47}}}, "structure": {"cell": {"a": 5.549, "c": 4.071}, "sites": [["Ba", "1a", 0, 0, 0], ["Ir", "3g", 0.5, 0, 0.5], ["Zn", "2c", "1/3", "2/3", 0]], "relaxed_in": "r²SCAN", "starting_structure": "a calculated one from the Alexandria database"}, "ground_state": {"method": "r²SCAN", "program": "dft", "energy_above_hull_meV_per_atom": 86, "magnetic_order": "ferromagnetic"}, "notes_on_the_results": {"notes": ["By Löwdin's projections in the DFT code, Ir's d orbitals hold 8.23 electrons, and dxy + dx²−y² − (dxz + dyz)/2 − dz² is +0.34, with z along the axis of Vzz. These counts move charge from anions to cations, so they compare only between sites with like neighbours, and to about 0.03 electron. A positive imbalance makes Vzz more positive, but uneven p orbitals, which aren't counted, often outweigh it.", "The gradient at Ir is less sure than the known error says.", "At Ba and Zn, a coarser mesh of k-points may change the gradient by up to a quarter, or by 0.04 × 10²¹ V/m² where it is small.", "The remaining notes are on the crystal's structure and ground state.", "DFT often gives a metal weak moments that the real one lacks, so this one's may not be real.", "The moments vanish in a run with spin–orbit coupling, so the magnetic order that is given may exist only without it."]}, "run_times": {"this_property": ["r²SCAN single point with electric field gradients (6 atoms, 4,500 k-points, spin-polarised): 2.5 min on 4 vCPUs (Intel Xeon).", "r²SCAN single point with electric field gradients on a coarser k-mesh as a check (6 atoms, 2,304 k-points, spin-polarised): 2.3 min on 4 vCPUs (Intel Xeon).", "r²SCAN single point (6 atoms, 972 k-points, spin-polarised): 56 s on 4 vCPUs (AMD EPYC).", "Together these used 23 vCPU-minutes."]}}